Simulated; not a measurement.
{"formula": "SrPdBi", "space_group": "I4_1md", "property": "plasma frequency and Fermi velocity", "method": {"name": "r²SCAN+rVV10", "program": "The DFT code and BoltzTraP2 26.3.1", "known_error": "In our tests on 28 metals, its plasma frequencies missed the measured ones by 13% in the median and were mostly too high, most of all in the magnets Fe and FeSn, at 1.7 and 2.6 times the measured."}, "notes": ["BoltzTraP2 interpolated the bands from 278 irreducible k-points. The sums over the Fermi surface are at 300 K, without spin–orbit coupling. The plasma frequency is Drude's, unscreened. All electrons are taken to have one mean free path λ, which isn't calculated. Correlations that make electrons heavier are left out."], "caution": "The crystal's structure or ground state is in some doubt; see the notes after the results.", "values": {"plasma_frequency_eV": 3.49, "rms_fermi_velocity_1e5_m_per_s": 5.97, "resistivity_times_mean_free_path_1e-16_ohm_m2": 24.4, "lowest_plasma_frequency_eV": 3.16, "highest_plasma_frequency_eV": 3.65, "resistivity_times_mean_free_path_along_best_axis_1e-16_ohm_m2": 22.1, "resistivity_times_mean_free_path_along_worst_axis_1e-16_ohm_m2": 31.1}, "structure": {"cell": {"a": 4.556, "c": 16.395}, "sites": [["Sr", "4a", 0, 0, 0], ["Pd", "4a", 0, 0, 0.421], ["Bi", "4a", 0, 0, 0.5845]], "relaxed_in": "r²SCAN+rVV10", "starting_structure": "a calculated one from the Alexandria database"}, "ground_state": {"method": "r²SCAN+rVV10", "program": "dft", "energy_above_hull_meV_per_atom": 30, "magnetic_order": "none"}, "notes_on_the_results": {"notes": ["The plasma frequency is 3.65 eV in the ab plane and 3.16 along c, with a root mean square of 3.49. On their own k-mesh, these sums have 0.37 states per eV and atom at the Fermi level.", "The resistivity times λ is 22.1 × 10⁻¹⁶ Ω m² in the ab plane and 31.1 along c, with a harmonic mean of 24.4.", "The remaining notes are on the crystal's structure and ground state.", "The crystal lies 30 meV per atom above another structure of this formula, one built by analogy with a form of CaPdBi, in space group Pnma."]}, "run_times": {"this_property": ["r²SCAN+rVV10 single point with band energies, 2 runs (6 atoms, 243 k-points): 22 s (bands at 117 k-points) and 23 s (bands at 48 k-points) on 4 vCPUs.", "r²SCAN+rVV10 single point with band energies, 3 runs (6 atoms, 243 k-points): from 14 s (bands at 278 k-points) to 26 s (bands at 320 k-points) on 16 vCPUs (Intel Xeon), summing to 58 s.", "BoltzTraP2, band interpolation and Boltzmann transport, 3 runs (6 atoms, 5 bands): from 4 s (48 irreducible k-points) to 6 s (278 irreducible k-points) on 4 vCPUs (Intel Xeon), summing to 15 s.", "Together these used 19 vCPU-minutes."]}}